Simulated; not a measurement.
{"formula": "C17H10F4N2", "space_group": "P-1", "property": "electric field gradients and quadrupole couplings", "method": {"name": "r²SCAN+rVV10", "program": "dft", "known_error": "In our tests on 74 crystals, 83 quadrupole couplings of various elements lay typically 10% from the measured ones, and within 25% four times in five, though small ones can be far off."}, "notes": ["The gradients are for atoms at rest. Vzz is the tensor's principal value of largest size. A coupling is the size of eQVzz/h, for the isotope's tabulated quadrupole moment Q (Stone, IAEA, INDC(NDS)-0833, 2021). A site's number counts its element's sites in the structure's order.", "Our tests had no ²H, and no ¹⁴N in a molecule. Where water or a CH₃, NH₃ or NH₄ group turns, a measured coupling is an average, and can be far smaller.", "The remaining notes are on the crystal's structure and ground state.", "In a crystal of molecules, the gap in r²SCAN+rVV10 was typically 35 to 45% narrower than by G₀W₀ in our tests."], "caution": "Some of these results are doubtful; see the notes after them.", "structure": {"cell": {"a": 8.512, "b": 8.723, "c": 8.984, "alpha": 89.19, "beta": 89.87, "gamma": 111.05}, "sites": [["C", "2i", 0.009, 0.4585, 0.227], ["C", "2i", 0.1049, 0.7871, 0.9343], ["C", "2i", 0.1088, 0.6721, 0.3884], ["C", "2i", 0.1143, 0.6439, 0.8721], ["C", "2i", 0.1401, 0.8058, 0.4822], ["C", "2i", 0.1609, 0.3729, 0.7563], ["C", "2i", 0.1604, 0.4562, 0.2774], ["C", "2i", 0.1879, 0.2201, 0.7033], ["C", "2i", 0.2235, 0.5885, 0.3783], ["C", "2i", 0.2315, 0.8764, 0.0282], ["C", "2i", 0.2491, 0.3443, 0.2336], ["C", "2i", 0.2539, 0.5985, 0.9069], ["C", "2i", 0.2884, 0.8561, 0.5625], ["C", "2i", 0.3729, 0.6433, 0.4599], ["C", "2i", 0.3665, 0.831, 0.0678], ["C", "2i", 0.3774, 0.6913, 0.0054], ["C", "2i", 0.4047, 0.7768, 0.5512], ["H", "2i", 0.0042, 0.8308, 0.9088], ["H", "2i", 0.0541, 0.8699, 0.4962], ["H", "2i", 0.1868, 0.2191, 0.2769], ["H", "2i", 0.2575, 0.337, 0.1127], ["H", "2i", 0.3146, 0.9594, 0.6359], ["H", "2i", 0.3777, 0.3892, 0.2754], ["H", "2i", 0.4631, 0.5828, 0.4486], ["H", "2i", 0.459, 0.9048, 0.1453], ["H", "2i", 0.4801, 0.6502, 0.0327], ["H", "2i", 0.4797, 0.1783, 0.3856], ["N", "2i", 0.0238, 0.4073, 0.708], ["N", "2i", 0.2704, 0.4594, 0.8492], ["F", "2i", 0.0523, 0.0833, 0.7303], ["F", "2i", 0.22, 0.2269, 0.5556], ["F", "2i", 0.2253, 0.017, 0.0836], ["F", "2i", 0.3175, 0.1997, 0.7718]], "relaxed_in": "r²SCAN+rVV10", "starting_structure": "a measured one from the Crystallography Open Database"}, "values": {"sites": {"C1": {"Vzz_1e21_V_per_m2": -2.57, "asymmetry": 0.94}, "C2": {"Vzz_1e21_V_per_m2": 1.84, "asymmetry": 0.18}, "C3": {"Vzz_1e21_V_per_m2": -2.76, "asymmetry": 0.67}, "C4": {"Vzz_1e21_V_per_m2": 2.46, "asymmetry": 0.28}, "C5": {"Vzz_1e21_V_per_m2": 2.3, "asymmetry": 0.47}, "C6": {"Vzz_1e21_V_per_m2": -1.72, "asymmetry": 0.3}, "C7": {"Vzz_1e21_V_per_m2": 1.3, "asymmetry": 0.13}, "C8": {"Vzz_1e21_V_per_m2": -3.83, "asymmetry": 0.01}, "C9": {"Vzz_1e21_V_per_m2": 2.29, "asymmetry": 0.3}, "C10": {"Vzz_1e21_V_per_m2": -4.49, "asymmetry": 0.76}, "C11": {"Vzz_1e21_V_per_m2": 0.89, "asymmetry": 0.36}, "C12": {"Vzz_1e21_V_per_m2": -2.12, "asymmetry": 0.36}, "C13": {"Vzz_1e21_V_per_m2": 2.58, "asymmetry": 0.08}, "C14": {"Vzz_1e21_V_per_m2": 2.45, "asymmetry": 0.25}, "C15": {"Vzz_1e21_V_per_m2": 2.28, "asymmetry": 0.3}, "C16": {"Vzz_1e21_V_per_m2": 3.14, "asymmetry": 0.1}, "C17": {"Vzz_1e21_V_per_m2": 2.82, "asymmetry": 0.13}, "H1": {"Vzz_1e21_V_per_m2": 2.9, "asymmetry": 0.08, "isotope": "2H", "quadrupole_coupling_size_MHz": 0.201, "highest_NQR_line_MHz": 0.154}, "H2": {"Vzz_1e21_V_per_m2": 2.99, "asymmetry": 0.09, "isotope": "2H", "quadrupole_coupling_size_MHz": 0.206, "highest_NQR_line_MHz": 0.159}, "H3": {"Vzz_1e21_V_per_m2": 2.78, "asymmetry": 0.01, "isotope": "2H", "quadrupole_coupling_size_MHz": 0.192, "highest_NQR_line_MHz": 0.145}, "H4": {"Vzz_1e21_V_per_m2": 2.73, "asymmetry": 0.02, "isotope": "2H", "quadrupole_coupling_size_MHz": 0.189, "highest_NQR_line_MHz": 0.143}, "H5": {"Vzz_1e21_V_per_m2": 2.94, "asymmetry": 0.08, "isotope": "2H", "quadrupole_coupling_size_MHz": 0.203, "highest_NQR_line_MHz": 0.156}, "H6": {"Vzz_1e21_V_per_m2": 2.8, "asymmetry": 0.04, "isotope": "2H", "quadrupole_coupling_size_MHz": 0.194, "highest_NQR_line_MHz": 0.147}, "H7": {"Vzz_1e21_V_per_m2": 2.95, "asymmetry": 0.06, "isotope": "2H", "quadrupole_coupling_size_MHz": 0.204, "highest_NQR_line_MHz": 0.156}, "H8": {"Vzz_1e21_V_per_m2": 2.92, "asymmetry": 0.07, "isotope": "2H", "quadrupole_coupling_size_MHz": 0.202, "highest_NQR_line_MHz": 0.155}, "H9": {"Vzz_1e21_V_per_m2": 2.79, "asymmetry": 0.05, "isotope": "2H", "quadrupole_coupling_size_MHz": 0.193, "highest_NQR_line_MHz": 0.147}, "H10": {"Vzz_1e21_V_per_m2": 2.89, "asymmetry": 0.07, "isotope": "2H", "quadrupole_coupling_size_MHz": 0.2, "highest_NQR_line_MHz": 0.153}, "N1": {"Vzz_1e21_V_per_m2": -6.29, "asymmetry": 0.17, "Vzz_axis": "at 89° to its shortest bond (to C)", "isotope": "14N", "quadrupole_coupling_size_MHz": 3.11, "highest_NQR_line_MHz": 2.47}, "N2": {"Vzz_1e21_V_per_m2": -8.94, "asymmetry": 0.08, "Vzz_axis": "at 59° to its shortest bond (to C)", "isotope": "14N", "quadrupole_coupling_size_MHz": 4.42, "highest_NQR_line_MHz": 3.41}, "F1": {"Vzz_1e21_V_per_m2": 27.3, "asymmetry": 0.03}, "F2": {"Vzz_1e21_V_per_m2": 27.2, "asymmetry": 0.04}, "F3": {"Vzz_1e21_V_per_m2": 27.3, "asymmetry": 0.18}, "F4": {"Vzz_1e21_V_per_m2": 27.9, "asymmetry": 0.04}}}, "ground_state": {"method": "r²SCAN+rVV10", "program": "dft", "energy_above_hull_meV_per_atom": 308, "magnetic_order": "none"}, "notes_on_the_results": {"notes": ["By Löwdin's projections, N1's p orbital along the axis of Vzz holds 1.49 electrons, and the two across it 1.19 each on average; N2's p orbital along the axis of Vzz holds 1.60 electrons, and the two across it 1.16 each on average. These counts move charge from anions to cations, so they compare only between sites with like neighbours, and to about 0.03 electron. In our tests such counts followed large changes of a gradient, but not always those of about 10%.", "Where the asymmetry is near 1, Vzz's sign and axis say little.", "The remaining notes are on the crystal's structure and ground state.", "Its volume ends 7% smaller than in the measured structure from which it began. The calculation leaves out thermal and zero-point expansion."]}, "run_times": {"this_property": ["r²SCAN+rVV10 single point with electric field gradients (66 atoms, 72 k-points): 40 s on 16 vCPUs (AMD EPYC).", "r²SCAN+rVV10 single point (66 atoms, 72 k-points): 56 s on 16 vCPUs (AMD EPYC).", "Together these used 26 vCPU-minutes."]}}